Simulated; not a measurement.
{"material": "amorphous SiO₂/largely crystalline HfO₂ with an oxide layer of 75% Yb and 25% Ba", "family": "dipole layers between amorphous silica and largely crystalline hafnia", "design": {"dopant": "Ba", "codopant": "Yb", "share": 75}, "added_cations_1e14_per_cm2": {"Ba": 1.81, "Yb": 5.44}, "method": "Learned potentials made this structure. NEP89 quenched the two films, and PET-MAD relaxed them, and then, with every mass set to 25 u, melted the middle of the stack at 5000 K, held it at 3200 K for 4.5 ps, cooled it to 1400 K in 9 ps and then to 100 K, and relaxed it. r²SCAN in VASP at 420 eV (PAW, Γ point, dipole correction) then relaxed it for up to 12 steps, towards 0.12 eV/Å. Atoms tagged 0 stayed where the potentials put them, and those tagged 2 moved as one body. A threshold shift is the vacuum step of a blank, which is the same stack with a layer of HfO₂, less this stack's. The learned potential is poor for open 4f shells, so it melted Lu in place of Yb, and only the DFT relaxation tells the two apart. There Yb is trivalent, with its 4f electrons held in the core, so their levels are left out of the gap. Our DFT code has no PAW file of Eu, Gd or Yb with 4f in the core, so VASP calculated these cells. The undoped ones are our DFT code's.", "check_against_measurements": "This method missed its check: for six elements, differences between mean shifts were 0.32 V off, where 0.25 was allowed and predicting no change gives 0.44. That supports a large change's direction, and not its size. The other quantities are unchecked. No measured shift was compared for Ba. No measured shift was compared for Yb.", "limits": "There is no silicon channel, gate metal or fixed charge, and the layer was put at the interface by hand. The potentials have no explicit long-range electrostatics. PET-MAD's energies favour large dipoles more than r²SCAN's do, so it probably exaggerates differences between layers. The slab's free faces can set its gap. The melt's height is fixed by an assumed volume for each oxide, which the added thickness mostly repeats.", "note": "This is one small glass. Its step scatters from glass to glass by 0.6 to 1.2 V, depending on the layer, so only the mean of many is a prediction. A state's shares are of its weight inside VASP's PAW spheres, and another division would give other shares.", "zero_of_the_shifts": "The blank only adds HfO₂ to HfO₂, which should shift nothing, yet its vacuum step lies 0.26 ± 0.05 V from that of the stack with no layer, for an unknown cause. So the zero of these shifts is unsure by about that much, and those from the blank were mostly more negative than the measured ones.", "threshold_shift_of_all_cells_V": {"mean": -0.688, "standard_error": 0.084, "cells": 128, "mean_from_the_stack_with_no_layer": -0.423}, "r2SCAN": {"vacuum_step_hafnia_less_silica_eV": -2.971, "slab_gap_eV": 0.855, "highest_filled_state_shares": {"O": 0.99, "Si": 0.01, "Hf": 0.0, "Ba": 0.0, "Yb": 0.0}, "lowest_empty_state_shares": {"O": 0.15, "Si": 0.0, "Hf": 0.84, "Ba": 0.0, "Yb": 0.0}, "threshold_shift_V": 1.378, "largest_force_left_eV_per_angstrom": 0.175, "dopants": {"Ba": {"effective_coordination_number": 4.07, "oxygen_bond_angstrom": 2.672, "share_of_its_oxygens_on_Si": 1.0, "share_of_its_oxygens_on_Hf": 0.0}, "Yb": {"effective_coordination_number": 5.3, "oxygen_bond_angstrom": 2.205, "share_of_its_oxygens_on_Si": 0.35, "share_of_its_oxygens_on_Hf": 0.65}}, "Si_O_Si_bridges": 41, "oxygens_on_one_Si": 14, "O_O_bonds": 0}, "structure_from_the_learned_potentials": {"cell_angstrom": [10.5, 10.5, 29.0], "elements": "O O O Si O Si O Si O O O Si Si O Si O Si O O Si O O O Si Si O O O Si Si O Si O Si O Si O Si O Si O O Si O Si O O O O Si O O O O O O O O O O Si O Si O Si O O O O O Si O O O O O Hf O Hf Hf Hf Hf O O O O Hf O O Hf O O Hf O O Hf O O Hf O O O Hf O O O O Hf O Hf Hf O O O Hf O Hf O Hf O Hf O O Hf O O O O O O O O O O Hf Hf O Hf O Hf O O Hf O O Ba O Yb O O O O O Yb Yb O Yb Yb O Yb O O Ba", "tags": "0001011001011100000101101101110001101010100110110100101011000011010100011111211122112121222222122211211121212212221112121112222121121121221221121111111111111111111", "positions_angstrom": [[5.747, 2.725, 7.605], [1.735, 3.892, 5.636], [0.318, 4.396, 7.782], [6.322, 2.986, 9.097], [6.294, 5.914, 7.465], [5.556, 5.354, 10.796], [1.696, 7.125, 11.417], [0.259, 4.372, 6.155], [9.318, 0.576, 5.374], [4.016, 10.378, 18.032], [5.131, 6.697, 5.369], [0.048, 7.068, 11.193], [0.777, 4.944, 9.252], [9.212, 9.452, 16.131], [8.843, 1.992, 6.034], [10.344, 5.91, 5.752], [7.461, 5.685, 8.567], [9.013, 8.357, 6.014], [1.593, 8.544, 7.738], [10.053, 6.08, 14.185], [6.5, 4.325, 5.414], [5.816, 9.343, 9.52], [8.591, 6.121, 14.845], [5.953, 2.95, 6.016], [2.813, 6.871, 10.201], [3.91, 6.811, 14.003], [3.918, 0.04, 8.601], [0.988, 3.737, 10.25], [0.418, 3.347, 15.335], [4.347, 9.012, 8.881], [9.634, 3.344, 5.545], [9.035, 6.769, 6.216], [1.346, 0.962, 8.407], [1.173, 7.176, 16.495], [2.387, 8.255, 16.28], [6.416, 5.857, 5.835], [10.187, 5.979, 10.058], [2.049, 9.017, 6.256], [6.671, 1.527, 9.727], [10.226, 0.905, 8.438], [6.769, 6.166, 10.013], [4.352, 7.884, 7.708], [3.193, 3.701, 6.364], [2.066, 5.97, 9.103], [4.921, 5.536, 13.814], [0.735, 9.336, 5.398], [3.368, 8.39, 10.041], [4.13, 4.148, 14.149], [9.304, 1.963, 7.603], [6.367, 0.061, 10.468], [8.743, 6.346, 7.789], [9.842, 10.011, 7.711], [0.251, 4.587, 14.203], [4.4, 3.028, 5.451], [9.983, 6.564, 12.639], [3.531, 5.275, 6.845], [5.424, 3.832, 10.197], [4.114, 6.06, 10.696], [7.236, 1.981, 5.699], [2.794, 10.474, 6.363], [9.833, 9.723, 6.111], [7.792, 6.409, 5.261], [9.394, 10.056, 11.123], [9.828, 0.118, 12.579], [3.943, 6.858, 6.471], [9.864, 0.739, 10.042], [7.516, 4.09, 8.884], [5.794, 5.368, 12.427], [2.828, 7.73, 5.658], [3.059, 2.506, 7.486], [2.815, 0.906, 7.716], [7.804, 9.98, 10.967], [9.4, 8.02, 19.995], [5.733, 3.295, 16.237], [3.854, 2.634, 17.881], [2.128, 8.09, 20.025], [0.518, 5.619, 23.309], [2.298, 0.25, 19.894], [9.24, 9.337, 18.169], [0.551, 1.356, 19.624], [2.269, 8.284, 22.204], [7.517, 5.62, 23.309], [0.641, 10.407, 18.05], [7.284, 9.775, 14.274], [7.518, 6.872, 21.725], [5.797, 5.346, 19.708], [9.267, 8.283, 22.207], [5.671, 2.713, 19.984], [7.515, 4.148, 21.921], [5.764, 3.032, 22.211], [0.516, 9.399, 21.921], [9.266, 4.472, 23.736], [7.518, 0.368, 23.315], [7.515, 1.622, 21.733], [7.505, 2.534, 18.157], [0.517, 0.367, 23.315], [5.772, 9.721, 23.736], [2.267, 4.47, 23.739], [9.134, 3.747, 18.305], [2.372, 2.807, 20.016], [7.52, 9.401, 21.918], [7.476, 4.954, 17.638], [5.793, 3.864, 18.255], [5.698, 0.174, 19.886], [5.762, 1.664, 23.687], [7.697, 7.884, 17.856], [2.265, 6.912, 23.677], [0.539, 6.734, 19.675], [5.767, 6.915, 23.679], [4.016, 5.62, 23.307], [3.925, 2.781, 15.59], [4.013, 4.147, 21.919], [9.265, 9.719, 23.739], [9.268, 1.662, 23.687], [2.342, 9.32, 18.385], [5.605, 8.48, 16.363], [4.131, 6.44, 19.671], [2.264, 1.66, 23.69], [5.755, 9.18, 18.343], [5.764, 4.474, 23.733], [4.011, 1.345, 19.6], [1.922, 3.329, 16.044], [9.571, 5.416, 19.322], [2.265, 3.03, 22.214], [0.517, 6.872, 21.724], [4.017, 6.872, 21.724], [2.269, 9.718, 23.734], [5.797, 7.945, 20.002], [9.269, 6.913, 23.681], [9.296, 0.249, 19.724], [4.15, 5.178, 17.776], [0.517, 1.62, 21.732], [3.97, 7.807, 18.256], [2.235, 5.484, 19.648], [9.265, 3.032, 22.213], [2.297, 4.008, 18.209], [4.014, 1.621, 21.732], [5.77, 8.284, 22.205], [9.226, 2.734, 20.095], [4.019, 0.367, 23.314], [4.021, 9.4, 21.92], [4.217, 1.125, 14.673], [7.468, 1.214, 19.663], [0.517, 4.147, 21.922], [0.493, 7.137, 15.013], [10.097, 2.838, 11.918], [7.423, 10.354, 18.088], [9.086, 0.488, 14.585], [5.96, 5.827, 15.062], [1.606, 5.729, 17.024], [0.539, 2.916, 18.274], [0.21, 1.981, 14.538], [9.588, 3.676, 16.27], [7.552, 8.09, 15.589], [7.612, 6.556, 19.505], [0.384, 7.795, 17.817], [4.251, 6.9, 16.275], [6.078, 0.848, 13.697], [5.466, 0.324, 11.777], [7.51, 4.186, 15.424], [7.677, 2.216, 14.241], [10.053, 8.578, 10.896], [2.737, 8.891, 13.362]]}, "structure_after_r2SCAN": {"cell_angstrom": [10.5, 10.5, 29.0], "elements": "O O O Si O Si O Si O O O Si Si O Si O Si O O Si O O O Si Si O O O Si Si O Si O Si O Si O Si O Si O O Si O Si O O O O Si O O O O O O O O O O Si O Si O Si O O O O O Si O O O O O Hf O Hf Hf Hf Hf O O O O Hf O O Hf O O Hf O O Hf O O Hf O O O Hf O O O O Hf O Hf Hf O O O Hf O Hf O Hf O Hf O O Hf O O O O O O O O O O Hf Hf O Hf O Hf O O Hf O O Ba O Yb O O O O O Yb Yb O Yb Yb O Yb O O Ba", "tags": "0001011001011100000101101101110001101010100110110100101011000011010100011111211122112121222222122211211121212212221112121112222121121121221221121111111111111111111", "positions_angstrom": [[5.747, 2.725, 7.605], [1.735, 3.892, 5.636], [0.318, 4.396, 7.782], [6.303, 3.007, 9.085], [6.294, 5.914, 7.465], [5.535, 5.384, 10.739], [1.689, 7.229, 11.288], [0.259, 4.372, 6.155], [9.318, 0.576, 5.374], [4.026, 10.315, 17.882], [5.131, 6.697, 5.369], [0.052, 7.116, 11.092], [0.793, 4.939, 9.228], [9.217, 9.397, 16.012], [8.843, 1.992, 6.034], [10.344, 5.91, 5.752], [7.461, 5.685, 8.567], [9.013, 8.357, 6.014], [1.593, 8.544, 7.738], [10.038, 6.045, 14.053], [6.5, 4.325, 5.414], [5.858, 9.345, 9.441], [8.548, 6.086, 14.66], [5.953, 2.95, 6.016], [2.805, 6.901, 10.099], [4.007, 6.941, 13.838], [3.918, 0.04, 8.601], [1.006, 3.737, 10.236], [0.424, 3.352, 15.217], [4.363, 9.024, 8.824], [9.634, 3.344, 5.545], [9.035, 6.769, 6.216], [1.346, 0.962, 8.407], [1.061, 7.049, 16.499], [2.339, 8.033, 16.342], [6.416, 5.857, 5.835], [10.2, 5.98, 10.007], [2.049, 9.017, 6.256], [6.606, 1.556, 9.771], [10.226, 0.905, 8.438], [6.77, 6.186, 9.997], [4.352, 7.884, 7.708], [3.193, 3.701, 6.364], [2.094, 5.935, 9.053], [4.933, 5.601, 13.71], [0.735, 9.336, 5.398], [3.44, 8.419, 10.042], [4.082, 4.252, 14.074], [9.304, 1.963, 7.603], [6.331, 0.057, 10.422], [8.743, 6.346, 7.789], [9.842, 10.011, 7.711], [0.21, 4.539, 14.042], [4.4, 3.028, 5.451], [10.019, 6.623, 12.555], [3.531, 5.275, 6.845], [5.381, 3.867, 10.142], [4.105, 6.112, 10.666], [7.236, 1.981, 5.699], [2.794, 10.474, 6.363], [9.833, 9.723, 6.111], [7.792, 6.409, 5.261], [9.369, 10.066, 11.087], [9.862, 0.091, 12.534], [3.943, 6.858, 6.471], [9.837, 0.757, 10.033], [7.516, 4.09, 8.884], [5.821, 5.355, 12.356], [2.828, 7.73, 5.658], [3.059, 2.506, 7.486], [2.815, 0.906, 7.716], [7.76, 10.081, 11.03], [9.404, 7.904, 19.858], [5.739, 3.304, 16.082], [3.868, 2.586, 17.732], [2.15, 7.944, 19.826], [0.541, 5.488, 23.127], [2.33, 0.146, 19.756], [9.241, 9.259, 18.052], [0.569, 1.234, 19.46], [2.292, 8.152, 22.022], [7.54, 5.488, 23.127], [0.666, 10.305, 17.928], [7.282, 9.869, 14.217], [7.541, 6.74, 21.543], [5.771, 5.273, 19.516], [9.29, 8.151, 22.025], [5.687, 2.625, 19.81], [7.538, 4.016, 21.739], [5.787, 2.901, 22.029], [0.539, 9.267, 21.739], [9.288, 4.34, 23.554], [7.541, 0.236, 23.133], [7.538, 1.49, 21.551], [7.517, 2.487, 17.998], [0.54, 0.235, 23.133], [5.794, 9.589, 23.554], [2.29, 4.338, 23.556], [9.154, 3.679, 18.176], [2.382, 2.678, 19.862], [7.543, 9.269, 21.736], [7.495, 4.894, 17.519], [5.796, 3.806, 18.095], [5.713, 0.101, 19.725], [5.785, 1.532, 23.505], [7.671, 7.842, 17.704], [2.288, 6.78, 23.494], [0.55, 6.578, 19.467], [5.79, 6.783, 23.497], [4.039, 5.488, 23.125], [3.924, 2.848, 15.459], [4.036, 4.015, 21.737], [9.288, 9.587, 23.557], [9.291, 1.53, 23.505], [2.384, 9.236, 18.252], [5.622, 8.517, 16.216], [4.112, 6.364, 19.498], [2.287, 1.528, 23.508], [5.784, 9.119, 18.219], [5.787, 4.342, 23.551], [4.028, 1.256, 19.425], [1.924, 3.424, 15.927], [9.535, 5.298, 19.263], [2.288, 2.898, 22.032], [0.54, 6.74, 21.542], [4.04, 6.741, 21.541], [2.292, 9.586, 23.552], [5.842, 7.865, 19.869], [9.292, 6.781, 23.499], [9.305, 0.16, 19.578], [4.068, 5.14, 17.6], [0.54, 1.488, 21.55], [4.067, 7.777, 18.132], [2.285, 5.347, 19.615], [9.288, 2.9, 22.03], [2.29, 3.922, 18.135], [4.037, 1.489, 21.55], [5.793, 8.152, 22.022], [9.233, 2.614, 19.932], [4.042, 0.235, 23.132], [4.044, 9.268, 21.738], [4.245, 1.251, 14.465], [7.487, 1.149, 19.488], [0.54, 4.015, 21.74], [0.458, 6.967, 15.019], [10.053, 2.844, 11.839], [7.439, 10.308, 17.946], [9.15, 0.47, 14.506], [5.966, 5.846, 14.982], [1.264, 5.634, 17.29], [0.542, 2.798, 18.134], [0.252, 1.953, 14.475], [9.599, 3.68, 16.154], [7.545, 8.101, 15.432], [7.618, 6.472, 19.331], [0.227, 7.749, 17.726], [4.278, 6.952, 16.11], [6.134, 0.946, 13.585], [5.353, 0.198, 11.72], [7.525, 4.191, 15.302], [7.758, 2.265, 14.106], [9.948, 8.582, 10.787], [3.342, 9.136, 12.628]]}, "run_times": ["melt and quench of 2 cells with the learned potential PET-MAD, 64 runs (163 atoms): 3,443 to 9,035 s each on 4 vCPUs (AMD EPYC, Intel Xeon).", "r²SCAN relaxation in VASP, 128 runs (163 atoms): 1,469 to 5,126 s each on 16 vCPUs (AMD EPYC, Intel Xeon).", "HSE06 single point in VASP, 4 runs (163 atoms): 1,320 to 2,649 s each on 16 vCPUs (AMD EPYC, Intel Xeon)."]}